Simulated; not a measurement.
{"material": "amorphous Al₆₂B₃₈ oxynitride with 49% N", "family": "silicate glasses and oxynitrides", "design": {"base": "Al", "second": "B", "second_percent": 38, "third": null, "third_percent": 0, "fourth": null, "fourth_percent": 0, "nitrogen": 49}, "nominal_atomic_percent": {"Al": 28.12, "B": 17.23, "N": 26.78, "O": 27.87}, "method": "The learned potential PET-MAD-S 1.6 cooled 6 melts of about 97 atoms (starting temperature 3400 to 3800 K) at 93 to 110 K/ps, with its pressure corrected to DFT's, to 45% of their starting temperature, and then to 300 K in a few ps. r²SCAN+rVV10 then relaxed each glass's atoms and volume at 0 K. Springs kept the hot anions from pairing. So fast a quench leaves more disorder than a real glass has, and the composition may really crystallise or unmix. VASP then calculated the cells in r²SCAN+rVV10 at one k-point, without spin. A cell counts as relaxed if no force is over 0.15 eV/Å. A learned potential proposes how the ions follow a strain or a field, and directions in which it slides are pinned. That can leave one cell's modulus a fifth too high. The moduli are Voigt's averages, an upper bound. Neighbours are counted within 1.32 times the cation's usual distance to its three nearest anions, and their means are over the cations. The mean bond length averages each kind of bond's median. The formation energy is from the elements' crystals and molecules, whose runs had their own cutoff and k-meshes, with no correction. The electrons' responses are plain r²SCAN's. The spectrum is of independent electrons on a finer mesh, with the empty bands raised by HSE06's shift. Tauc's line is fitted where α is 30,000 to 200,000 per cm, and no gap is given where it ends well below the cells' lowest transitions. The index is at 633 nm, from ε∞ in a finite field, with that spectrum's dispersion.", "check_against_measurements": {"summary": "Against measurements on dense films and bulk glasses of oxides and oxynitrides, this method's mean error, and its root-mean-square error in a change, were: density 1% low and 5% (45 cases); Young's modulus 18% low and 21% (29 cases); index 1% high and 3% (34 cases); dielectric constant κ 3% low and 37% (76 cases); Tauc gap 13% low and 23% (31 cases, and 1 with no value). Over amorphous materials of all sorts, they were 1% high and 2% for 50 bond lengths, and 1% high and 13% for 53 coordination numbers. No formation energy or thermal conductivity was compared.", "properties": {"density": {"bar": "met", "least_change_taken_as_resolved": "12%"}, "Young's modulus": {"bar": "missed, with an error in a change of 21% (23% among films), against a bar of 11% and 64% for predicting no change", "least_change_taken_as_resolved": "26%"}, "refractive index": {"bar": "missed, with an error in a change of 4.1% among films, against a bar of 3.5% and 19% for predicting no change", "least_change_taken_as_resolved": "7%"}, "dielectric constant κ": {"bar": "missed, with an error in a change of 37% (45% among films), against a bar of 15% and 90% for predicting no change", "least_change_taken_as_resolved": "45%"}, "Tauc gap": {"bar": "missed, with an error in a change of 23%, against a bar of 9% and 39% for predicting no change", "least_change_taken_as_resolved": "26%"}, "mean bond length": {"bar": "missed, with an error in a change of 2.7% among films, against a bar of 2% and 22% for predicting no change", "least_change_taken_as_resolved": "4%"}, "mean coordination number": {"bar": "missed, with an error in a change of 13% (15% among films), against a bar of 10% and 69% for predicting no change", "least_change_taken_as_resolved": "17%"}}}, "caution": "Some of these results are doubtful; see the notes after them.", "density_g_per_cm3": {"mean": 2.773, "standard_error": 0.031, "cells": 6}, "youngs_modulus_gpa": {"mean": 163.6, "standard_error": 7.562, "cells": 6}, "refractive_index": {"mean": 1.825, "standard_error": 0.005, "cells": 4}, "static_dielectric_constant": {"mean": 7.923, "standard_error": 0.218, "cells": 4}, "tauc_gap_ev": {"mean": 4.633, "standard_error": 0.183, "cells": 4}, "mean_coordination": {"mean": 3.795, "standard_error": 0.044, "cells": 6}, "mean_bond_length_angstrom": {"mean": 1.728, "standard_error": 0.005, "cells": 6}, "formation_energy_ev_per_atom": {"mean": -2.022, "standard_error": 0.015, "cells": 6}, "reuss_lower_bound_on_youngs_modulus_gpa": 155.187, "neighbours": {"Al": {"N": {"number": 2.152, "median_distance_angstrom": 1.887}, "O": {"number": 2.122, "median_distance_angstrom": 1.815}}, "B": {"N": {"number": 1.93, "median_distance_angstrom": 1.45}, "O": {"number": 1.08, "median_distance_angstrom": 1.422}}, "N": {"Al": {"number": 2.263, "median_distance_angstrom": 1.887}, "B": {"number": 1.237, "median_distance_angstrom": 1.45}}, "O": {"Al": {"number": 2.148, "median_distance_angstrom": 1.815}, "B": {"number": 0.667, "median_distance_angstrom": 1.422}}}, "spectrum": {"note": "Near and below the gap it includes the defect states that so fast a quench leaves.", "photon_energy_ev": [3.6, 4.1, 4.6, 5.1, 5.6, 6.1, 6.6, 7.1, 7.6], "epsilon_2": [0.0, 0.013, 0.034, 0.126, 0.346, 0.686, 1.128, 1.65, 2.073]}, "notes_on_the_results": {"known_limit": "Over the 6 cells of amorphous Al₆₂B₃₈ oxynitride with 49% N, 6 of the 100 B atoms have only two neighbours. The learned potential's fast quench often leaves such atoms, so boron's coordination here, and the properties that depend on it, needn't be a real glass's.", "remarks": ["HSE06's highest filled and lowest empty levels at Γ, which may be a defect's, lie 4.14, 3.99, 4.15, 3.97 eV apart in the cells. It puts the six levels on each side of the gap 0.90 eV further apart, on average, than r²SCAN does.", "Tauc's line is fitted to the cells' mean r²SCAN spectrum of independent electrons, raised by that much, where α is 30,000 to 200,000 cm⁻¹. α first reaches 10,000 cm⁻¹ at 4.90 eV and 100,000 cm⁻¹ at 6.15 eV.", "The cells' own indices are 1.818, 1.824, 1.820, 1.839, and those cells' mean density is 2.756 g/cm³."]}, "run_times": ["melt and quench on the learned potential PET-MAD-S 1.6 (with VASP's single points, to correct its pressure), 6 runs (95 to 99 atoms): 6,645 to 11,014 s each on 4 vCPUs (AMD EPYC).", "r²SCAN+rVV10 relaxation in VASP, 6 runs (95 to 99 atoms): 226 to 645 s each on 16 vCPUs (AMD EPYC).", "r²SCAN response to a field in VASP, 4 runs (95 to 99 atoms): 375 to 657 s each on 16 vCPUs (AMD EPYC, Intel Xeon).", "r²SCAN+rVV10 force constants in VASP, 4 runs (95 to 99 atoms): 307 to 679 s each on 16 vCPUs (AMD EPYC, Intel Xeon).", "r²SCAN+rVV10 elastic constants in VASP, 6 runs (95 to 99 atoms): 577 to 1,177 s each on 16 vCPUs (AMD EPYC, Intel Xeon).", "HSE06 levels in VASP, 4 runs (95 to 99 atoms): 73 to 100 s each on 16 vCPUs (AMD EPYC, Intel Xeon).", "r²SCAN optical spectrum in VASP, 4 runs (95 to 99 atoms): 339 to 390 s each on 16 vCPUs (AMD EPYC, Intel Xeon)."]}